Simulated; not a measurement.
{"formula": "Nd(NO3)(SO4)·3H2O", "space_group": "P2_1/m", "property": "refractive index and optical absorption", "method": {"name": "r²SCAN+rVV10 by independent particles, moved to HSE06's gap, without excitons, local fields, phonons or spin–orbit coupling", "program": "our DFT code"}, "notes": ["The nitrate ion also absorbs light near 4.1 eV, by an excitation within the ion, which a band gap leaves out (in water at 303 nm: Holliman et al., 2017, Sci. Rep. 7, 11105).", "The remaining notes are on the crystal's structure and ground state.", "Nd is calculated as trivalent, with its 4f electrons held in the core, so their moment and levels are left out. Its PAW file is pslibrary's, regenerated with an added f projector that was set by agreement with VASP.", "The gap in r²SCAN+rVV10 is usually too narrow, but the 4f levels that are left out, above all Pr's and Tb's, can really lie inside a wide gap, and make the real one narrower still."], "values": {"refractive_index_at_long_wavelengths": 1.62, "electronic_permittivity": 2.63, "refractive_index_at_589_nm": 1.64, "refractive_index_at_589_nm_by_polarisation": {"at 25° from a": 1.55, "along b": 1.67, "at 22° from c": 1.69}, "birefringence_at_long_wavelengths": 0.125, "birefringence_at_589_nm": 0.135, "abbe_number": 57, "onset_of_direct_absorption_at_1_per_μm_eV": 5.62, "onset_above_band_gap_eV": 0.34, "onset_of_direct_absorption_at_10_per_μm_eV": 6.47, "direct_absorption_at_589_nm_per_μm": 0, "efficiency_of_an_ideal_solar_cell_0.5_μm_thick_by_direct_absorption_percent": 0.0}, "structure": {"cell": {"a": 6.087, "b": 6.979, "c": 8.878, "beta": 93.68}, "sites": [["N", "2e", 0.1768, 0.25, 0.0234], ["H", "4f", 0.0264, 0.0516, 0.2737], ["H", "4f", 0.1027, 0.5844, 0.4058], ["H", "4f", 0.2755, 0.6366, 0.0561], ["Nd", "2e", 0.3487, 0.25, 0.7121], ["S", "2e", 0.4991, 0.25, 0.3807], ["O", "2e", 0.0778, 0.25, 0.1399], ["O", "2e", 0.2764, 0.25, 0.4403], ["O", "2e", 0.6555, 0.25, 0.5176], ["O", "2e", 0.6819, 0.25, 0.8851], ["O", "4f", 0.0232, 0.0491, 0.6612], ["O", "4f", 0.228, 0.0959, 0.9599], ["O", "4f", 0.4732, 0.5787, 0.7129]], "relaxed_in": "r²SCAN+rVV10", "starting_structure": "a calculated one from the Materials Project"}, "ground_state": {"method": "r²SCAN+rVV10", "program": "our DFT code", "energy_above_hull_meV_per_atom": 0, "magnetic_order_without_4f_moments": "none"}, "notes_on_the_results": {"notes": ["Every transition is moved up by 1.37 eV, which makes the least direct gap 5.30 eV, as in HSE06. The band gap in HSE06 is 5.28 eV, and without phonons nothing is absorbed between the two.", "The transition across r²SCAN+rVV10's least direct gap, at Γ, is forbidden or nearly so: its Kane energy 2|p|²/m is under 0.01 eV. The first transition at that point whose mean Kane energy is 1 eV or more lies 1.34 eV higher.", "Direct absorption that is under 1 per μm, but can still matter in a thick piece, begins at the least direct gap of 5.30 eV.", "Some polarisation reaches 1 per μm at 5.60 eV, and at 6.45 eV all of them do, a spread of 0.84 eV. The first polarisation lies perpendicular to the ab plane and the last at 35° from a, 55° apart.", "Up to 12 eV, the mean ε₂, smoothed, has peaks of 2.1 at 7.2 eV and 1.8 at 9.1 eV.", "Local fields would lower the index and the absorption most for light polarised perpendicular to its chains. The 4f electrons of Nd are held in the core, so every transition from or to them is missing, and the real crystal can absorb light below these onsets.", "The onsets share the error of HSE06's gap. In our tests on crystals other than halides to which it gave 4 to 6 eV, HSE06 missed 14 measured band gaps by 0.4 eV on average, nearly always too narrow, and 28 edges of absorption by as much, either way."], "on_the_method": {"known_error": "We have no test with 4f electrons held in the core, and in our tests on 54 other crystals with direct gaps over 1.2 eV, it missed the refractive index measured below the gap by 3% on average."}}, "run_times": {"this_property": ["Our DFT code, HSE06 single point with band energies (38 atoms, 18 k-points, bands at 8 k-points): 4.3 min on 16 vCPUs (AMD EPYC).", "Our DFT code, r²SCAN+rVV10 single point with independent-particle optics, 2 runs (38 atoms, 48 k-points): 23 s (1 k-point for the optics, 68 empty bands) and 3.0 min (102 empty bands) on 16 vCPUs (AMD EPYC).", "Together these used 2.0 vCPU-hours."]}}